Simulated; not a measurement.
{"series": "Loss of NMe3 from MCl(NMe3) as a neutral molecule, in the gas", "what_changes": "the central atom, M", "about": "These values are gathered from the members' own records, and the series may have further members that aren't given here. A pair of members is compared in the methods that have both. The methods disagree on it if two put it in opposite orders, each by more than any stated margin, and it's otherwise too close to tell if one is within that margin. Signs are counted likewise. A percentage is null where the mean size is within the margin. Agreement between methods doesn't show that they're right.", "quantities": [{"quantity": "the reaction's enthalpy at 298 K, in kJ/mol", "methods_and_checks": ["Single points, in Gaussian bases, on PBE0-D3(BJ) structures, with shared vibrational and spin–orbit terms. CCSD(T) is in a triple-zeta basis, with MP2's correction to quadruple zeta. A member may never have been made. The check that follows covers only the members that are marked as within it. On 25 measured binding enthalpies of neutral ligands (mostly CO on transition metals, and amines and ethers on group 13), ωB97M-V is off by a mean of 13 kJ/mol (12%), and misses the marks that were set beforehand."], "members": [{"member": "CuCl(NMe3)", "note": "It's within the check. ωB97M-V's reaction energy is 39 kJ/mol below CCSD(T)'s 221 (both electronic), so the main value is unsure.", "ωB97M-V": 173.2, "PBE0-D3(BJ)": 175.7, "r²SCAN-D4": 199.2, "ωB97M(2)": 204.4, "CCSD(T)": 212.7}, {"member": "AgCl(NMe3)", "ωB97M-V": 123.1, "PBE0-D3(BJ)": 126.9, "r²SCAN-D4": 141.0, "ωB97M(2)": 139.2, "CCSD(T)": 144.3}, {"member": "AuCl(NMe3)", "note": "It's within the check.", "ωB97M-V": 194.8, "PBE0-D3(BJ)": 198.8, "r²SCAN-D4": 213.9, "ωB97M(2)": 214.7, "CCSD(T)": 214.1}], "agreement": {"margin": 4.0, "all methods": {"on_each_member's_sign": {"agree": 3, "disagree": 0}, "on_each_pair's_order": {"agree": 2, "disagree": 0, "too_close_to_tell": 1}}, "PBE0-D3(BJ) against ωB97M-V": {"on_each_member's_sign": {"agree": 3, "disagree": 0}, "on_each_pair's_order": {"agree": 3, "disagree": 0}, "mean_difference": 3.43, "mean_absolute_difference_as_percent_of_the_mean_size": 2.1, "mean_absolute_difference_in_changes_between_members_as_percent_of_their_mean_size": 2.1}, "r²SCAN-D4 against ωB97M-V": {"on_each_member's_sign": {"agree": 3, "disagree": 0}, "on_each_pair's_order": {"agree": 3, "disagree": 0}, "mean_difference": 21.0, "mean_absolute_difference_as_percent_of_the_mean_size": 12.8, "mean_absolute_difference_in_changes_between_members_as_percent_of_their_mean_size": 11.3}, "ωB97M(2) against ωB97M-V": {"on_each_member's_sign": {"agree": 3, "disagree": 0}, "on_each_pair's_order": {"agree": 3, "disagree": 0}, "mean_difference": 22.4, "mean_absolute_difference_as_percent_of_the_mean_size": 13.7, "mean_absolute_difference_in_changes_between_members_as_percent_of_their_mean_size": 21.1}, "CCSD(T) against ωB97M-V": {"on_each_member's_sign": {"agree": 3, "disagree": 0}, "on_each_pair's_order": {"agree": 2, "disagree": 0, "too_close_to_tell": 1}, "mean_difference": 26.7, "mean_absolute_difference_as_percent_of_the_mean_size": 16.3, "mean_absolute_difference_in_changes_between_members_as_percent_of_their_mean_size": 28.2}}}, {"quantity": "the length of the bond that breaks, in Å", "methods_and_checks": ["Relaxed in PBE0-D3(BJ), in the DFT code. On 33 measured gas-phase bond lengths, PBE0-D3(BJ) is off by a mean of 0.009 Å (0.5%), and passes the marks that were set beforehand."], "members": [{"member": "CuCl(NMe3)", "PBE0-D3(BJ)": 1.937}, {"member": "AgCl(NMe3)", "PBE0-D3(BJ)": 2.185}, {"member": "AuCl(NMe3)", "PBE0-D3(BJ)": 2.095}]}]}